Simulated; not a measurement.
{"formula": "ScSnF5", "space_group": "Immm", "property": "spin–orbit splittings at the band edges", "method": {"name": "r²SCAN with spin–orbit coupling", "program": "dft", "known_error": "In our tests on 11 semiconductors with no atom heavier than tellurium, r²SCAN's split-off energies were typically 5% under the measured ones (in Carrier and Wei, arXiv:cond-mat/0403409), while its gaps are usually too narrow, and its spin splittings have had only one test against measurement (Sakano et al., arXiv:1205.3005)."}, "notes": ["The bands, and so the gap, were made self-consistent with spin–orbit coupling, with no atom moved.", "The crystal has an inversion, which with time reversal keeps every level twofold, so no band's spins are split.", "Coordinates of k are in the reciprocal axes of the conventional cell.", "The remaining notes are on the crystal's structure and ground state.", "The gap of a halide in r²SCAN is typically 25 to 35% too narrow, by our tests."], "structure": {"cell": {"a": 4.061, "b": 6.951, "c": 8.573}, "sites": [["Sc", "2a", 0, 0, 0], ["Sn", "2c", 0.5, 0.5, 0], ["F", "2b", 0, 0.5, 0.5], ["F", "4g", 0, 0.2931, 0], ["F", "4i", 0, 0, 0.232]], "relaxed_in": "r²SCAN", "starting_structure": "a calculated one from the Alexandria database"}, "values": {"r²SCAN_gap_without_the_coupling_eV": 3.38, "r²SCAN_gap_with_the_coupling_eV": 3.34, "valence_top_at": "zone-boundary point k = (0.5, 0, 0.5)", "conduction_bottom_at": "zone-boundary point k = (0, 0.5, 0.5)", "valence_spin_splitting_meV": 0, "valence_spin_splitting_coefficient_α_eV_Å": 0, "conduction_spin_splitting_meV": 0, "conduction_spin_splitting_coefficient_α_eV_Å": 0}, "ground_state": {"method": "r²SCAN", "program": "dft", "energy_above_hull_meV_per_atom": 91, "magnetic_order": "none"}, "notes_on_the_results": {"notes": ["Without the coupling, neither edge is a threefold level that lies clear of the other bands, so no split-off energy is given."]}, "run_times": {"this_property": ["r²SCAN+SOC single point with band energies (7 atoms, 80 k-points, with a search for the band edges over many further k-points): 7 s on 16 vCPUs (AMD EPYC)."]}}